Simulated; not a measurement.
{"formula": "AgAsS", "space_group": "Pnma", "property": "electric field gradients and quadrupole couplings", "method": {"name": "r²SCAN", "program": "dft", "known_error": "In our tests on 74 crystals, 83 quadrupole couplings of various elements lay typically 10% from the measured ones, and within 25% four times in five, though small ones can be far off."}, "notes": ["The gradients are for atoms at rest. Vzz is the tensor's principal value of largest size. A coupling is the size of eQVzz/h, for the isotope's tabulated quadrupole moment Q (Stone, IAEA, INDC(NDS)-0833, 2021).", "The remaining notes are on the crystal's structure and ground state.", "r²SCAN puts Cu's and Ag's filled d levels too high, so such a compound's gap is typically 0.6 to 1.1 eV too narrow, and can close."], "caution": "Some of these results are doubtful; see the notes after them.", "values": {"sites": {"Ag": {"Vzz_1e21_V_per_m2": 3.64, "asymmetry": 0.88}, "As": {"Vzz_1e21_V_per_m2": -14.9, "asymmetry": 0.46, "Vzz_axis": "at 69° to its shortest bond (to S)", "isotope": "75As", "quadrupole_coupling_size_MHz": 112, "highest_NQR_line_MHz": 57.8}, "S": {"Vzz_1e21_V_per_m2": 16.4, "asymmetry": 0.24, "isotope": "33S", "quadrupole_coupling_size_MHz": 27.4, "highest_NQR_line_MHz": 13.9}}}, "structure": {"cell": {"a": 12.024, "b": 3.862, "c": 6.052}, "sites": [["Ag", "4c", 0.165, 0.25, 0.0661], ["As", "4c", 0.0105, 0.25, 0.3649], ["S", "4c", 0.343, 0.25, 0.2902]], "relaxed_in": "r²SCAN", "starting_structure": "a calculated one from the Materials Project"}, "ground_state": {"method": "r²SCAN", "program": "dft", "energy_above_hull_meV_per_atom": 17, "magnetic_order": "none"}, "notes_on_the_results": {"notes": ["By Löwdin's projections, As's p orbital along the axis of Vzz holds 1.26 electrons, and the two across it 0.94 each on average. These counts move charge from anions to cations, so they compare only between sites with like neighbours, and to about 0.03 electron. They can explain a change of tens of percent in a gradient, but no smaller one.", "Where the asymmetry is near 1, Vzz's sign and axis say little."]}, "run_times": {"this_property": ["r²SCAN single point with electric field gradients (12 atoms, 140 k-points): 11 s on 4 vCPUs (AMD EPYC).", "r²SCAN single point (12 atoms, 140 k-points): 14 s on 4 vCPUs (AMD EPYC).", "Together these used 1.7 vCPU-minutes."]}}